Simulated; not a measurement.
{"formula": "CaZnOS", "space_group": "P6_3mc", "property": "the gap and the moments in a hybrid functional", "method": {"name": "a hybrid functional, starting from the crystal as relaxed in r²SCAN", "program": "dft", "settings": {"hybrid": "PBE0"}, "run_in": "PBE0", "as_run": ["The DFT code calculated the crystal as relaxed in r²SCAN, with no atom moved, in PBE0, which has 25% exact exchange at every range, with the rest of exchange and correlation from PBE."], "in_general": "Bands and any moments are made self-consistent in the hybrid from the ground state's magnetic order, with atoms held and without spin–orbit coupling. The less a crystal screens, the more exact exchange it needs. In our tests against 125 nonmagnetic solids' measured gaps, HSE06 was mostly nearer where PBE0 gave under 5 eV, which averaged 0.5 too wide. PBE0 was nearer above. Beyond 6.5 eV both fell short. The DFT code gives the levels and the moments, and our own scripts find the band edges among them."}, "notes": ["The DFT code calculated the crystal as relaxed in r²SCAN, with no atom moved, in PBE0, which has 25% exact exchange at every range, with the rest of exchange and correlation from PBE."], "values": {"band_gap_by_PBE0_in_eV": 4.73}, "structure": {"cell": {"a": 3.75, "c": 11.333}, "sites": [["Ca", "2b", "1/3", "2/3", 0], ["Zn", "2a", 0, 0, 0.229], ["O", "2a", 0, 0, 0.0616], ["S", "2b", "1/3", "2/3", 0.3107]], "relaxed_in": "r²SCAN", "starting_structure": "a calculated one from the Materials Project"}, "notes_on_the_results": {"notes": ["Band gap (PBE0): 4.73 eV, direct, at Γ. r²SCAN's own gap is 3.39 eV, and direct."]}, "run_times": {"this_calculation": ["PBE0 single point (8 atoms, 50 k-points): 7 s on 16 vCPUs (AMD EPYC)."]}}